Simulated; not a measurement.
{"formula": "Ba3Ir4Sn4", "space_group": "I-43m", "property": "phonon-limited electrical resistivity", "method": {"name": "Harmonic phonons and their coupling to the electrons by linear response in r²SCAN, without spin–orbit coupling, and then the Boltzmann equation, whose result our own script scales to the converged plasma energy", "program": "dft", "known_error": "In our tests it gave 0.35 to 1.6 times the measured resistivities of 37 compounds, and typically 0.85 times."}, "notes": ["The mesh of phonons stands for a supercell 14 Å wide. The electrons' smearing of 0.4 eV, with which the phonons were calculated, can hide a weak charge-density wave. For the sums over the Fermi surface, the phonons and their coupling were interpolated onto a much denser mesh.", "The wire is a square one along an edge of the cubic cell, whose walls scatter every electron diffusely. Wires in other directions may differ: in our two tests on cubic metals, they gave up to 7% more in NiAl, and about twice as much in ReO₃.", "Spin–orbit coupling is left out, which may matter with Ir.", "In our tests on 20 superconductors, λ in r²SCAN was typically 1.5 times the value inferred from experiment."], "caution": "Some of these results are doubtful; see the notes after them.", "values": {"resistivity_300K_microohm_cm": 79, "resistivity_rise_300K_percent_per_K": 0.35, "resistivity_77K_microohm_cm": 16, "resistivity_of_8nm_wire_along_best_of_three_axes_300K_microohm_cm": 120, "current_weighted_mean_free_path_300K_nm": 4.2, "drude_lifetime_300K_fs": 9.5, "electronic_thermal_conductivity_by_wiedemann_franz_300K_W_per_m_K": 9.2, "plasma_energy_eV": 2.5, "root_mean_square_fermi_speed_1e6_m_per_s": 0.31, "states_of_both_spins_at_fermi_level_per_eV_per_atom": 0.65, "electron_phonon_coupling_lambda": 0.47, "transport_electron_phonon_coupling": 0.45, "phonon_energy_below_which_half_of_the_transport_coupling_lies_meV": 11, "phonon_energy_below_which_half_of_the_resistivity_at_77K_lies_meV": 10}, "structure": {"cell": {"a": 8.247}, "sites": [["Ba", "6b", 0, 0.5, 0.5], ["Ir", "8c", 0.1222, 0.1222, 0.1222], ["Sn", "8c", 0.3069, 0.3069, 0.3069]], "relaxed_in": "r²SCAN", "starting_structure": "a calculated one, made by putting other elements into a structure from the Materials Project or the Crystallography Open Database and relaxing it with the learned potential PET-OMat"}, "ground_state": {"method": "r²SCAN", "program": "dft", "energy_above_hull_meV_per_atom": 0, "magnetic_order": "none"}, "notes_on_the_results": {"notes": ["In μΩ cm, the resistivity is 1207 times the transport coupling, λ_tr, over the square of the plasma energy in eV, times 0.98 for how fully 300 K excites the phonons, and times 0.98 for the rest: the current favours the states that scatter least, and the bands change within kT of the Fermi level. The rise with temperature and the value at 77 K are by Ziman's formula, which at 77 K lay 10 to 80% above the full Boltzmann equation in our tests.", "The mean free path isn't scaled to the converged plasma energy, and its convergence with the mesh for the Fermi surface wasn't checked. With an eighth of the points on the mesh for the Fermi surface, the resistivity comes out 2% higher, and the wire's differs by 2%. The full mesh's density of states is within 3% of the converged one. The phonons' own mesh wasn't refined."]}, "run_times": {"this_property": ["r²SCAN single point, 2 runs (11 atoms): 10 s (32 k-points) and 18 s (7×7×7 k-mesh) on 4 vCPUs (Intel Xeon).", "r²SCAN relaxation (11 atoms, 6×6×6 k-mesh, 2 steps): 8 s on 16 vCPUs (Intel Xeon).", "r²SCAN DFPT electron–phonon coupling with its ground state, Boltzmann resistivity and Eliashberg equations (11 atoms, 4×4×4 k-mesh, 2×2×2 q-mesh, 12×12×12 fine k- and q-mesh): 18 min on 16 vCPUs (Intel Xeon).", "Together these used 4.9 vCPU-hours."]}}